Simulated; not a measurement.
{"layers_of": "H", "formula": "H", "series": "Only the coverage changes.", "face": "W(110)", "about": "Part of a network of reactions for the thermal atomic layer deposition of W on itself. The slab was cut from the crystal at rev-vdW-DF2's lattice (a = 3.172 Å), and is 6.7 Å thick, with its lowest 50% of atoms held. In rev-vdW-DF2's tests of this slab with Cl, CO and an adatom, a finer k-mesh than the energies' moved an energy of adsorption by up to 0.04 eV (2.1%), a wider cell (where the site was the same) by 0.010 eV (0.5%), and more held layers by 0.02 eV (0.8%), where the percentages are of those energies' mean size.", "method": "Plane-wave PAW DFT in our DFT code. rev-vdW-DF2 made the structures and vibrations, from starts that learned potentials proposed, and r²SCAN+rVV10, optB88-vdW and RPBE are single points on those structures. optB88-vdW is close kin to rev-vdW-DF2, so their agreement shows little. RPBE has no dispersion, so it binds large fragments too weakly, to the slab and to each other. A star marks what is adsorbed. Energies are electronic, with no zero-point energy unless they say so. PET-MAD ran with D3 dispersion. The slab is W64, with its lowest 32 atoms held, in a cell of 1.14 nm² by 22.5 Å, with a dipole correction. Its k-mesh is 3×3 for structures and 3×3 for energies, which are extrapolated from a Gaussian smearing of 0.2 eV. Each energy had a search for lower electronic states. rev-vdW-DF2's also tested for a magnet, and the other methods have spin only where it found one. Each layer is the lowest that was found with every copy whole and touching the slab, and with no atom of the slab over about 1.8 Å from its site. It has to repeat with the cell, so an order that doesn't fit is missed. Copies may not come within bonding distance, of about 1.25 single bonds, except by metal, Si or B atoms, or as bare P. Nothing here tests a layer against breaking up, or against a compound of the film.", "known_errors": ["Against 9 binding energies of H, O and small molecules on Ru, Rh and Ir, derived from measurements, the mean absolute error was 0.33 eV (29% of the mean size) in rev-vdW-DF2, 0.49 (43%) in r²SCAN+rVV10, 0.33 (29%) in optB88-vdW and 0.29 (25%) in RPBE. In rev-vdW-DF2, all of them were too strong. RPBE's error is mostly that of NH₃ and two alkanes, which it binds too weakly or not at all. In rev-vdW-DF2, 7 differences between them of over 0.2 eV (0.61 on average) were 25% off, and 100% had the right sign. So rev-vdW-DF2 missed our pass mark (0.2 eV and 25%, with differences under 50% off and 85% right in sign). Trends between faces are barely tested. No measured case had a halogen, a precursor or a large ligand, or was on Mo or a compound.", "Against the 7 densest layers seen in vacuum on Ru and Rh, the mean absolute error was 0.10 of a layer (17% of the mean size) in rev-vdW-DF2, 0.14 (23%) in r²SCAN+rVV10, 0.10 (17%) in optB88-vdW and 0.08 (14%) in RPBE. Ours end where one more molecule binds by under 30 kT, partly at assumed temperatures, and Cl's and Br's were 56% and 31% too dense in rev-vdW-DF2, though slow sticking may limit the measured ones. Against 2 measured falls of binding with coverage on Ru, the mean absolute error was 0.18 eV (41% of the mean size) in rev-vdW-DF2, 0.15 (34%) in r²SCAN+rVV10, 0.18 (40%) in optB88-vdW and 0.07 (16%) in RPBE. So rev-vdW-DF2 met our pass mark (20% in the layers, and 0.2 eV and 50% in the falls). No measured case was of a large ligand, or on Mo or a compound.", "For 42 random fragments and faces, a search twice as long from another seed differed by 0.010 eV a copy on average over 216 counts (4% of their mean change with coverage), and 0.24 at worst, where no atom of the slab had moved by over 0.8 Å. Where one had, it was 0.037 eV a copy on average over 69 counts (11% of their mean change with coverage), and 0.23 at worst.", "In 54 random cases with no spin in the narrower cells, VASP's r²SCAN+rVV10 gave the changes in a copy's mean energy with coverage within 0.011 eV of this program's on average (2.4% of their mean size), and 0.05 eV at worst."], "search": "At each count the learned potential PET-MAD began 64 to 96 relaxations, of ordered and random arrangements and of changes to the lowest. Another learned potential also ranked the lowest, with short anneals. DFT relaxed up to 4 of each count, and a lower one may exist.", "reaction": "½ H2(g) → H*", "how_to_read": "A further copy's energy is the mean for those added since the row before. Structures have z from the clean slab's highest atom. Only the last listed copy vibrates, with everything else still, and it needn't be a typical one.", "clean_face_in_rev-vdW-DF2": {"sides_Å": [[10.99, 0.0], [-3.66, 10.36]], "repeats_of_its_smallest_cell": 16, "work_function_eV": 5.02, "highest_atoms_Å": "W 0.00 0.00 -2.17; W -0.92 2.59 -2.17; W -1.83 5.18 -2.17; W -2.75 7.77 -2.17; W 2.75 0.00 -2.17; W 1.83 2.59 -2.17; W 0.92 5.18 -2.17; W 0.00 7.77 -2.17; W 5.49 0.00 -2.17; W 4.58 2.59 -2.17; W 3.66 5.18 -2.17; W 2.75 7.77 -2.17; W 8.24 0.00 -2.17; W 7.32 2.59 -2.17; W 6.41 5.18 -2.17; W 5.49 7.77 -2.17; W 0.92 1.30 0.00; W 0.00 3.88 0.00; W -0.92 6.47 0.00; W -1.83 9.06 0.00; W 3.66 1.30 0.00; W 2.75 3.88 0.00; W 1.83 6.47 0.00; W 0.92 9.06 0.00; W 6.41 1.29 0.00; W 5.49 3.89 0.00; W 4.58 6.47 0.00; W 3.66 9.06 0.00; W 9.16 1.29 0.00; W 8.24 3.88 0.00; W 7.32 6.47 0.00; W 6.41 9.06 0.00"}, "layers": [{"copies": 1, "per_nm²": 0.9, "each_further_copy_eV": {"rev-vdW-DF2": -0.73, "r²SCAN+rVV10": -0.89, "optB88-vdW": -0.68, "RPBE": -0.63, "range": "0.26 eV, 35% of their mean size (0.21 eV without RPBE)", "signs": "agree"}, "in_rev-vdW-DF2": {"copies_by_their_bonds": {"H to 3 W": 1}, "bonds_to_the_slab_Å": {"H–W": "1.92 to 2.05"}, "mean_bader_charge_e": -0.46, "work_function_eV": 5.01, "largest_move_of_a_slab_atom_Å": 0.03, "the_last_copy's_wavenumbers_cm-1": "725 825 1216", "structure_Å": "H 10.43 0.39 1.11"}}, {"copies": 3, "per_nm²": 2.6, "each_further_copy_eV": {"rev-vdW-DF2": -0.78, "r²SCAN+rVV10": -0.93, "optB88-vdW": -0.73, "RPBE": -0.66, "range": "0.27 eV, 35% of their mean size (0.20 eV without RPBE)", "signs": "agree"}, "mean_of_all_copies_eV": {"rev-vdW-DF2": -0.76, "r²SCAN+rVV10": -0.92, "optB88-vdW": -0.72, "RPBE": -0.65}, "in_rev-vdW-DF2": {"copies_by_their_bonds": {"H to 3 W": 3}, "bonds_to_the_slab_Å": {"H–W": "1.93 to 2.05"}, "to_the_nearest_other_copy_Å": "5.48", "mean_bader_charge_e": -0.46, "work_function_eV": 4.97, "largest_move_of_a_slab_atom_Å": 0.03, "the_last_copy's_wavenumbers_cm-1": "763 821 1213", "structure_Å": "H 10.43 0.39 1.11; H 8.61 5.56 1.09; H 4.95 0.38 1.09"}}, {"copies": 6, "per_nm²": 5.3, "each_further_copy_eV": {"rev-vdW-DF2": -0.75, "r²SCAN+rVV10": -0.88, "optB88-vdW": -0.71, "RPBE": -0.63, "range": "0.25 eV, 34% of their mean size (0.17 eV without RPBE)", "signs": "agree"}, "mean_of_all_copies_eV": {"rev-vdW-DF2": -0.76, "r²SCAN+rVV10": -0.9, "optB88-vdW": -0.71, "RPBE": -0.64}, "in_rev-vdW-DF2": {"copies_by_their_bonds": {"H to 3 W": 6}, "bonds_to_the_slab_Å": {"H–W": "1.93 to 2.05"}, "to_the_nearest_other_copy_Å": "3.17", "mean_bader_charge_e": -0.46, "work_function_eV": 4.88, "largest_move_of_a_slab_atom_Å": 0.07, "the_last_copy's_wavenumbers_cm-1": "732 864 1204", "structure_Å": "H -1.43 10.73 1.11; H 7.72 0.37 1.11; H 0.38 5.56 1.10; H 5.87 5.56 1.10; H 4.03 2.98 1.13; H 9.53 2.98 1.13"}}, {"copies": 9, "per_nm²": 7.9, "each_further_copy_eV": {"rev-vdW-DF2": -0.72, "r²SCAN+rVV10": -0.85, "optB88-vdW": -0.67, "RPBE": -0.59, "range": "0.26 eV, 37% of their mean size (0.18 eV without RPBE)", "signs": "agree"}, "mean_of_all_copies_eV": {"rev-vdW-DF2": -0.74, "r²SCAN+rVV10": -0.88, "optB88-vdW": -0.7, "RPBE": -0.62}, "in_rev-vdW-DF2": {"copies_by_their_bonds": {"H to 3 W": 9}, "bonds_to_the_slab_Å": {"H–W": "1.90 to 2.08"}, "to_the_nearest_other_copy_Å": "2.73 to 3.13", "mean_bader_charge_e": -0.45, "work_function_eV": 4.8, "largest_move_of_a_slab_atom_Å": 0.08, "the_last_copy's_wavenumbers_cm-1": "719 869 1253", "structure_Å": "H 7.68 0.37 1.13; H 5.86 5.54 1.11; H 1.28 2.96 1.13; H -0.54 8.14 1.14; H 9.54 2.97 1.09; H 7.70 8.16 1.12; H 4.04 3.00 1.13; H 2.24 8.15 1.12; H 2.22 0.38 1.12"}}, {"copies": 12, "per_nm²": 10.5, "each_further_copy_eV": {"rev-vdW-DF2": -0.74, "r²SCAN+rVV10": -0.84, "optB88-vdW": -0.7, "RPBE": -0.6, "range": "0.24 eV, 33% of their mean size (0.14 eV without RPBE)", "signs": "agree"}, "mean_of_all_copies_eV": {"rev-vdW-DF2": -0.74, "r²SCAN+rVV10": -0.87, "optB88-vdW": -0.7, "RPBE": -0.62}, "in_rev-vdW-DF2": {"copies_by_their_bonds": {"H to 3 W": 12}, "bonds_to_the_slab_Å": {"H–W": "1.90 to 2.10"}, "to_the_nearest_other_copy_Å": "2.74", "mean_bader_charge_e": -0.45, "work_function_eV": 4.73, "largest_move_of_a_slab_atom_Å": 0.08, "the_last_copy's_wavenumbers_cm-1": "662 908 1262", "structure_Å": "H 7.69 0.35 1.13; H 5.86 5.53 1.13; H 4.97 8.14 1.14; H 6.80 2.96 1.14; H 1.31 2.96 1.13; H -0.52 8.14 1.14; H 9.56 2.99 1.13; H 7.72 8.17 1.13; H 4.06 2.99 1.13; H 2.23 8.17 1.13; H 2.20 0.35 1.13; H 0.37 5.53 1.13"}}, {"copies": 16, "per_nm²": 14.1, "each_further_copy_eV": {"rev-vdW-DF2": -0.64, "r²SCAN+rVV10": -0.74, "optB88-vdW": -0.59, "RPBE": -0.5, "range": "0.24 eV, 39% of their mean size (0.15 eV without RPBE)", "signs": "agree"}, "mean_of_all_copies_eV": {"rev-vdW-DF2": -0.72, "r²SCAN+rVV10": -0.84, "optB88-vdW": -0.67, "RPBE": -0.59}, "in_rev-vdW-DF2": {"copies_by_their_bonds": {"H to 3 W": 16}, "bonds_to_the_slab_Å": {"H–W": "1.90 to 2.05"}, "to_the_nearest_other_copy_Å": "2.75", "mean_bader_charge_e": -0.44, "work_function_eV": 4.61, "largest_move_of_a_slab_atom_Å": 0.06, "the_last_copy's_wavenumbers_cm-1": "698 824 1316", "structure_Å": "H 6.93 4.81 1.14; H 5.10 9.99 1.14; H -2.22 7.40 1.14; H -3.14 9.99 1.14; H 4.19 4.81 1.14; H 2.36 9.99 1.14; H -1.31 4.81 1.14; H 1.44 4.81 1.14; H 5.10 2.22 1.14; H -0.39 9.99 1.14; H -0.39 2.22 1.14; H 0.52 7.40 1.14; H 7.85 2.22 1.14; H 2.36 2.22 1.14; H 3.27 7.40 1.14; H 6.02 7.40 1.14"}}, {"copies": 19, "per_nm²": 16.7, "each_further_copy_eV": {"rev-vdW-DF2": -0.34, "r²SCAN+rVV10": -0.41, "optB88-vdW": -0.35, "RPBE": -0.22, "range": "0.19 eV, 58% of their mean size (0.07 eV without RPBE)", "signs": "agree"}, "mean_of_all_copies_eV": {"rev-vdW-DF2": -0.66, "r²SCAN+rVV10": -0.77, "optB88-vdW": -0.62, "RPBE": -0.53}, "in_rev-vdW-DF2": {"copies_by_their_bonds": {"H to 2 W": 12, "H to 3 W": 7}, "bonds_to_the_slab_Å": {"H–W": "1.88 to 2.10"}, "to_the_nearest_other_copy_Å": "2.07 to 2.47", "mean_bader_charge_e": -0.4, "work_function_eV": 4.93, "largest_move_of_a_slab_atom_Å": 0.18, "the_last_copy_is_bonded": "H to 2 W", "the_last_copy's_wavenumbers_cm-1": "562 1156 1375", "structure_Å": "H 1.29 -0.08 1.38; H 2.22 8.24 1.03; H 7.09 7.85 1.36; H 4.84 0.36 1.10; H -1.18 4.84 1.11; H 2.37 2.11 1.04; H 3.19 6.27 1.37; H 1.39 4.06 1.36; H 5.99 10.37 1.40; H 7.09 0.11 1.37; H 4.90 8.15 1.09; H -0.29 2.20 1.08; H 6.06 2.62 1.42; H 4.06 3.81 1.41; H 5.77 5.53 1.12; H 8.55 2.53 1.39; H -1.39 7.79 1.42; H 7.79 5.17 1.41; H 0.54 6.52 1.42"}}, {"copies": 25, "per_nm²": 22.0, "each_further_copy_eV": {"rev-vdW-DF2": -0.02, "r²SCAN+rVV10": -0.07, "optB88-vdW": 0.04, "RPBE": 0.11, "range": "0.18 eV, of values near zero (0.11 eV without RPBE)", "signs": "differ"}, "mean_of_all_copies_eV": {"rev-vdW-DF2": -0.5, "r²SCAN+rVV10": -0.6, "optB88-vdW": -0.46, "RPBE": -0.38}, "in_rev-vdW-DF2": {"copies_by_their_bonds": {"H to 2 W": 16, "H to 3 W": 8, "H to 1 W": 1}, "bonds_to_the_slab_Å": {"H–W": "1.74 to 2.04"}, "to_the_nearest_other_copy_Å": "1.53 to 2.19", "mean_bader_charge_e": -0.35, "work_function_eV": 4.89, "largest_move_of_a_slab_atom_Å": 0.23, "the_last_copy_is_bonded": "H to 3 W", "the_last_copy's_wavenumbers_cm-1": "815 844 1361", "structure_Å": "H 6.04 6.75 1.39; H 8.65 6.18 1.35; H -2.49 10.19 1.43; H 5.17 9.93 1.06; H 10.46 1.00 1.40; H 4.34 7.95 1.40; H -0.31 9.94 1.06; H 7.01 4.76 1.08; H -0.67 5.14 1.39; H 0.53 6.77 1.40; H 4.83 5.01 1.42; H 2.33 1.59 1.35; H 0.67 2.63 1.39; H 3.11 6.20 1.42; H 7.88 1.56 1.42; H 2.98 10.18 1.40; H 9.48 3.03 1.10; H 2.15 8.20 1.06; H 0.00 3.89 1.97; H 1.51 4.74 1.10; H 3.98 3.01 1.08; H 6.16 2.76 1.42; H 4.95 1.02 1.39; H -1.17 7.94 1.43; H 7.64 8.19 1.07"}}, {"copies": 27, "per_nm²": 23.7, "each_further_copy_eV": {"rev-vdW-DF2": 0.28, "r²SCAN+rVV10": 0.21, "optB88-vdW": 0.35, "RPBE": 0.39, "range": "0.18 eV, 59% of their mean size (0.14 eV without RPBE)", "signs": "agree"}, "mean_of_all_copies_eV": {"rev-vdW-DF2": -0.45, "r²SCAN+rVV10": -0.54, "optB88-vdW": -0.4, "RPBE": -0.32}, "in_rev-vdW-DF2": {"copies_by_their_bonds": {"H to 2 W": 16, "H to 3 W": 8, "H to 1 W": 3}, "bonds_to_the_slab_Å": {"H–W": "1.74 to 2.05"}, "to_the_nearest_other_copy_Å": "1.53 to 2.18", "mean_bader_charge_e": -0.32, "work_function_eV": 4.75, "largest_move_of_a_slab_atom_Å": 0.23, "the_last_copy_is_bonded": "H to 3 W", "the_last_copy's_wavenumbers_cm-1": "796 843 1368", "structure_Å": "H 5.97 6.81 1.33; H 8.65 6.16 1.34; H -2.47 10.21 1.42; H 5.17 9.92 1.09; H 10.45 0.99 1.39; H 4.31 7.80 1.40; H -0.31 9.93 1.08; H 7.01 4.75 1.10; H -0.66 5.14 1.39; H 0.54 6.78 1.39; H 4.86 5.17 1.42; H 3.66 9.06 1.96; H 2.34 1.61 1.34; H 0.66 2.63 1.39; H 5.49 3.88 1.98; H 3.18 6.15 1.35; H 7.81 1.62 1.35; H 3.02 10.33 1.40; H 9.48 3.02 1.10; H 2.15 8.21 1.09; H 0.00 3.88 1.97; H 1.51 4.75 1.10; H 3.98 3.02 1.10; H 6.13 2.60 1.42; H 5.02 0.95 1.33; H -1.19 7.92 1.42; H 7.64 8.20 1.08"}}], "denser_layers": "The search stopped at our limit of 24 copies a nm². The last rows may lie past any real saturation.", "whether_the_methods_agree_on_further_copies": {"margin_eV": 0.05, "on_each_member's_sign": {"agree": 8, "disagree": 1}, "on_each_pair's_order": {"agree": 27, "disagree": 0, "too_close_to_tell": 9}}, "run_times": ["a search for a fragment's layers with the learned potential PET-MAD (91 atoms): 2,450 s on 16 vCPUs (Intel Xeon).", "anneals by molecular dynamics, and relaxations with a learned potential, and not DFT, 9 runs (65 to 91 atoms): 88 to 140 s each on one shared H100.", "relaxations with a learned potential, and not DFT, 9 runs (65 to 91 atoms): 1 to 2 s each on one shared H100.", "rev-vdW-DF2 relaxation of a slab in our DFT code, 36 runs (64 to 91 atoms): 66 to 591 s each on 16 vCPUs (AMD EPYC, Intel Xeon).", "rev-vdW-DF2 single point on a slab in our DFT code, with a search for lower electronic states, 11 runs (64 to 91 atoms): 35 to 1,054 s each on 16 vCPUs (AMD EPYC, Intel Xeon).", "r²SCAN+rVV10 single point on a slab in our DFT code, with a search for lower electronic states, 10 runs (64 to 91 atoms): 103 to 448 s each on 16 vCPUs (AMD EPYC, Intel Xeon).", "optB88-vdW single point on a slab in our DFT code, with a search for lower electronic states, 10 runs (64 to 91 atoms): 38 to 143 s each on 16 vCPUs (AMD EPYC, Intel Xeon).", "RPBE single point on a slab in our DFT code, with a search for lower electronic states, 10 runs (64 to 91 atoms): 30 to 126 s each on 16 vCPUs (AMD EPYC, Intel Xeon).", "rev-vdW-DF2 force constants of an adsorbate by finite differences in our DFT code, 9 runs (65 to 91 atoms): 108 to 230 s each on 16 vCPUs (AMD EPYC)."]}